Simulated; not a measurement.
{"formula": "C20H20Br2CuN4O4", "space_group": "P-1", "property": "orbital make-up of the electronic states", "method": {"name": "r²SCAN+rVV10, with Löwdin's projections of the states", "program": "our DFT code", "known_error": "In our tests on 61 crystals, our DFT code and VASP agreed within 0.05 eV on a centre and 1 point on a share nine times in ten, but another choice of orbitals often changes a share by 10 to 60% of itself, and typically moves a centre by 0.1 eV, or by 0.3 for an early metal's d and 0.7 for a metal's p."}, "notes": ["Our DFT code projects the states on free atoms' orbitals, made orthogonal by Löwdin's method, and our own script averages over energy, so counts and shares are approximate.", "A shell's centre is the mean energy of the middle 80% of its filled states, over all its element's atoms, and its marks are the means around their 10% and 90% points. Its count includes its share of the bonds, so a formally empty shell has one too.", "Energies are from the valence-band top, and states are counted down to −12 eV. A shell may have gaps between its marks, so its centre is a mean and needn't be a level. Weight in a distant band can pull a mark far out, and the centre too.", "The shares of the highest filled and the lowest empty state are means over any states that are degenerate with them. Those within 0.3 eV can differ, since a flatter band nearby can outweigh that state.", "The rest of the states lies in shells that aren't named, such as most elements' outer s, or in no orbital, as between the atoms. Most metals' empty p shells aren't projected on, so their neighbours' counts and shares take in part of that weight.", "These states are calculated without spin–orbit coupling, which would split Br 4p.", "The remaining notes are on the crystal's structure and ground state.", "r²SCAN binds monovalent Cu in oxides too weakly against divalent Cu and the metal, by about 0.1 eV for each Cu atom in our test against measurement. So it makes Cu₂O unstable against CuO and Cu, though the real one is stable. r²SCAN binds monovalent Cu in halides too weakly against divalent Cu and the metal, by 0.3 to 0.5 eV for each Cu atom in our tests against measurement. So it makes the real CuCl, CuBr and CuI unstable, and halides with less Cu too stable.", "Without a U, the gap in r²SCAN+rVV10 of a compound with moments on an open d shell can be several times too narrow.", "r²SCAN+rVV10 can choose the wrong magnetic order, or give one to a crystal that really has none."], "caution": "Some of these results are doubtful; see the notes after them.", "values": {"filled_shells": {"N 2p": {"electrons_per_atom": 3.0, "centre_eV": -6.87, "lower_mark_eV": -11.1, "upper_mark_eV": -2.4}, "H 1s": {"electrons_per_atom": 0.7, "centre_eV": -6.34, "lower_mark_eV": -9.9, "upper_mark_eV": -3.9}, "Cu 3d": {"electrons_per_atom": 9.3, "centre_eV": -2.2, "lower_mark_eV": -3.9, "upper_mark_eV": -1.0}, "C 2p": {"electrons_per_atom": 2.7, "centre_eV": -5.81, "lower_mark_eV": -10.0, "upper_mark_eV": -1.8}, "O 2p": {"electrons_per_atom": 4.7, "centre_eV": -3.88, "lower_mark_eV": -7.8, "upper_mark_eV": -1.2}, "Br 4p": {"electrons_per_atom": 5.6, "centre_eV": -1.38, "lower_mark_eV": -3.2, "upper_mark_eV": -0.7}}, "shares_within_0.3_eV_of_the_valence_band_top_percent": {"Br 4p": 41, "Cu 3d": 26, "O 2p": 24, "C 2p": 5, "the rest": 3}, "shares_within_0.3_eV_of_the_conduction_band_bottom_percent": {"Cu 3d": 52, "Br 4p": 26, "O 2p": 15, "C 2p": 3, "H 1s": 1, "the rest": 4}, "shares_of_the_highest_filled_state_percent": {"Br 4p": 41, "Cu 3d": 26, "O 2p": 24, "C 2p": 5, "N 2p": 1, "the rest": 3}, "shares_of_the_lowest_empty_state_percent": {"Cu 3d": 52, "Br 4p": 26, "O 2p": 15, "C 2p": 3, "H 1s": 1, "the rest": 4}}, "structure": {"cell": {"a": 7.719, "b": 8.276, "c": 9.03, "alpha": 68.16, "beta": 85.8, "gamma": 72.21}, "sites": [["N", "2i", 0.1141, 0.6644, 0.5339], ["N", "2i", 0.2338, 0.4771, 0.7705], ["H", "2i", 0.025, 0.7291, 0.7409], ["H", "2i", 0.07, 0.2162, 0.6629], ["H", "2i", 0.0972, 0.0925, 0.5349], ["H", "2i", 0.087, 0.9043, 0.333], ["H", "2i", 0.1971, 0.4987, 0.9927], ["H", "2i", 0.2288, 0.5679, 0.2587], ["H", "2i", 0.4012, 0.338, 0.9774], ["H", "2i", 0.4019, 0.9411, 0.4354], ["H", "2i", 0.4602, 0.2668, 0.2975], ["H", "2i", 0.4904, 0.8645, 0.1965], ["Cu", "1a", 0, 0, 0], ["C", "2i", 0.0019, 0.8252, 0.4092], ["C", "2i", 0.1136, 0.6367, 0.6888], ["C", "2i", 0.1708, 0.2378, 0.0137], ["C", "2i", 0.2393, 0.5149, 0.5122], ["C", "2i", 0.256, 0.393, 0.9429], ["C", "2i", 0.288, 0.4739, 0.376], ["C", "2i", 0.3166, 0.3949, 0.664], ["C", "2i", 0.418, 0.307, 0.3992], ["C", "2i", 0.4482, 0.229, 0.687], ["C", "2i", 0.503, 0.8119, 0.4488], ["O", "2i", 0.077, 0.2166, 0.9156], ["O", "2i", 0.198, 0.147, 0.1584], ["Br", "2i", 0.2776, 0.833, 0.916]], "relaxed_in": "r²SCAN+rVV10", "starting_structure": "a measured one from the Crystallography Open Database"}, "ground_state": {"method": "r²SCAN+rVV10", "program": "our DFT code", "energy_above_hull_meV_per_atom": 206, "magnetic_order": "antiferromagnetic"}, "notes_on_the_results": {"notes": ["What a shell has below the lowest energy that is counted, as in the 2s bands of N, O and F, is left out, so its count can be short. That limit may run through a band here, so the marks and centres of N 2p may depend on it.", "The remaining notes are on the crystal's structure and ground state.", "Its volume ends 5% smaller than in the measured structure from which it began. The calculation leaves out thermal and zero-point expansion.", "The spins lie 7.7 Å or more apart and hardly couple, so they would be paramagnetic at all but the lowest temperatures."]}, "run_times": {"this_property": ["Our DFT code, r²SCAN+rVV10 single point with density of states (102 atoms, 3×3×3 k-mesh, 210-point k-mesh for the density of states, spin-polarised): 8.1 min on 16 vCPUs (AMD EPYC)."]}}